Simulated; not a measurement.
{"formula": "CaWO4", "space_group": "I4_1/a", "property": "relaxed structure and ground state", "method": {"name": "rVV10", "program": "VASP 6.6.1", "in_general": "The crystal is relaxed with density functional theory in VASP, a plane-wave PAW code, using rVV10, a nonlocal van der Waals functional, with spin. DFT starts from a learned potential's guess (PET-MAD or PET-OMat) where that lies near the starting structure, and from the starting structure too where the guess goes far. A few collinear magnetic orders are tried wherever a moment survives, and the relaxation keeps the starting symmetry unless such an order lowers it. All this is at 0 K, for perfectly ordered crystals, without zero-point energy, spin–orbit coupling or a Hubbard U. VASP gives the energies, forces and stresses, and our own optimiser moves the atoms and the cell, with the stress corrected for the finite cutoff."}, "structure": {"origin_choice": 2, "cell": {"a": 5.278, "c": 11.414}, "sites": [["Ca", "4a", 0, 0.25, 0.125], ["W", "4b", 0, 0.25, 0.625], ["O", "16f", 0.1544, 0.0064, 0.7116]], "relaxed_in": "rVV10", "starting_structure": "a measured one from the Crystallography Open Database", "before_relaxation": {"space_group": "I4_1/a", "origin_choice": 2, "cell": {"a": 5.243, "c": 11.374}, "sites": [["Ca", "4a", 0, 0.25, 0.125], ["W", "4b", 0, 0.25, 0.625], ["O", "16f", 0.1488, 0.0038, 0.7159]]}}, "values": {"volume_Å3_per_atom": 13.25, "density_g_per_cm3": 6.01, "formation_energy_eV_per_atom": -2.869, "band_gap_eV": 3.95, "least_direct_gap_eV": 3.95, "magnetic_order": "none"}, "measured": ["Measured at an unlisted temperature: a = 5.243 Å and c = 11.374 Å (Hazen et al., Journal of Physics and Chemistry of Solids, 1985; COD 9009627). The relaxed volume is 1.7% larger. In the measured cell, the relaxed fractional coordinates put every atom within 0.06 Å of its measured place."], "notes_on_the_results": {"notes": ["Relaxed CaWO₄: space group I4_1/a, 12 atoms in the primitive cell, 13.25 Å³ per atom, 6.01 g/cm³", "Neighbours: Ca has 8 O (4 at 2.44 and 4 at 2.48 Å) [CaO₈ triangular dodecahedron]. W has 4 O at 1.82 Å [WO₄ tetrahedron, angles 107 to 114°]. O has 1 W at 1.82 Å and 2 Ca at 2.44 and 2.48 Å. The shortest Ca–W distance is 3.73 Å, Ca–Ca 3.89 Å and W–W 3.89 Å.", "Formation energy: −2.869 eV per atom, from fcc Ca (space group Fm-3m), bcc W (space group Im-3m) and O₂ molecules.", "Magnetism: no moments survive from a start with parallel spins.", "Band gap (rVV10): 3.95 eV, direct, at Γ."]}, "run_times": {"this_calculation": ["VASP, rVV10 single point, 2 runs (12 atoms): 83 s (32 k-points, spin-polarised, light settings) and 87 s (128 k-points) on 16 vCPUs (AMD EPYC).", "The learned potential PET-OMat, finite-difference Hessian to precondition DFT's relaxation (12 atoms): 10 s on 4 vCPUs (AMD EPYC).", "VASP, rVV10 relaxation (12 atoms, 32 k-points, 3 steps): 1.9 min on 16 vCPUs (AMD EPYC).", "VASP, rVV10 single point with band energies (12 atoms, 75 k-points, bands at 83 k-points): 2.0 min on 16 vCPUs (AMD EPYC).", "Together these used 1.8 vCPU-hours."]}}